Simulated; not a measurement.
{"subject": "Segregation of Cu as an interstitial, at charge 0, to the Σ5 (310)[001] symmetric tilt boundary of Si (diamond)", "series": ["Guests as interstitials at the Σ5 (310)[001] symmetric tilt boundary of Si (diamond), in which the guest or its charge changes", "Cu as an interstitial, at charge 0, at the grain boundaries of Si (diamond), in which the boundary changes"], "method": "Plane-wave PAW r²SCAN, at a cutoff of 450 eV, with no spin–orbit coupling, zero-point energy or entropy. The periodic cell has 144 sites and one guest for every 0.94 nm² of the boundary, 10.2 Å from its images. Its size is fixed, and its second boundary is 15.6 Å away. The learned potential PET-MAD proposed forms at the boundary from 85 starts. r²SCAN relaxed 10 of those forms, mostly the likeliest to be lowest, and then 9 distortions of its lowest. The perfect crystal, in a cell of 216 sites, was searched likewise. Throughout, the perfect crystal included, the guest is an added atom. It may prefer another sort of site, which isn't compared here. A guest beside a vacancy wasn't tried, and a large one may lie lower there. Relaxations ran to 0.015 eV/Å, looser than the program's default, on 6 k-points with a Gaussian smearing of 0.01 eV. Each energy is a single point, with a search for lower electronic states, extrapolated to no smearing. The other cells' meshes are about as dense. The other methods are such single points on r²SCAN's lowest structures, scaled to their own volume of Si: HSE06 (360 eV, lengths × 0.999), DD-PBE0 (360 eV, lengths × 1.0024) and PBEsol (360 eV, lengths × 0.9978). DD-PBE0 is the dielectric-dependent hybrid, with 8.5% of exact exchange, from r²SCAN's ε∞ of the crystal. The hybrids' search is the program's lighter one, without its test of stability. Levels are one-electron energies, averaged over the k-points and counted from the perfect crystal's valence edge in the same method. Up to four near the gap are listed, if they lie in it or have a fifth of their weight near the guest. Neighbours are an element's atoms up to 1.25 times as far as its nearest. A segregation energy is a form's energy less that of the guest's lowest form in the perfect crystal, so a negative one means that the boundary binds it. Whether the guest would dissolve or precipitate isn't tested.", "known_errors": "In our tests on 11 cases in semiconductors, twice the area moved the lowest segregation energy by 0.02 eV on average (5% of the mean size, and at most 0.15 eV). Harder searches on other potentials found a form over 0.05 eV lower, in the bulk or at the boundary, in none of 20 random cases.", "lab_check": "Too few measurements could be compared to pass or fail our segregation energies in semiconductors. The mean error of r²SCAN was 0.62 eV for 3 enthalpies in polycrystalline Si (52% of their size, with all of ours too weakly bound). The median of three of our higher-energy boundaries stood for a polycrystal.", "clean_boundary": {"method": "r²SCAN", "crystal": "diamond", "sigma": 5, "disorientation_deg": 36.87, "energy_J_m2": 0.403, "excess_volume_A": 0.14, "work_of_separation_J_m2": 2.89, "roomiest_hole_radius_A": 2.53, "roomiest_hole_radius_in_the_bulk_A": 2.36, "repeat_in_coincidence_cells": 1, "found_by": "A search of 964 trials on interatomic potentials, ranked by the learned PET-MAD, varied the grains' slide, the boundary's number of atoms and its repeat, at the crystal's composition. r²SCAN relaxed the lowest candidates, and this is the lowest of those that ended soundly, or the simplest that ties with it."}, "gap_of_the_perfect_crystal_eV": {"r²SCAN": 0.77, "HSE06": 1.14, "DD-PBE0": 0.99, "PBEsol": 0.47}, "doubts": ["Some of these results are doubtful; see the notes after them."], "in_the_perfect_crystal": [{"form": "interstitial", "r²SCAN": {"nearest_site_of_the_clean_cell_A": 2.35, "guest_to_neighbours_A": {"Si": [2.42, 2.42, 2.42, 2.42, 2.73, 2.73, 2.73, 2.74, 2.74, 2.74]}, "guest_Voronoi_volume_A3": 15.1, "largest_move_of_the_host_A": 0.06, "guest_Bader_charge_e": 0.1, "cell_moment_muB": 0.01, "levels": [{"eV": 0.78, "filling": 0.5, "share_on_the_guest": 0.08, "share_within_3.2_A": 0.24}]}, "HSE06": {"levels": [{"eV": 1.13, "filling": 0.8, "share_on_the_guest": 0.08, "share_within_3.2_A": 0.24}, {"eV": 1.19, "filling": 0.2, "share_on_the_guest": 0.07, "share_within_3.2_A": 0.2}]}}], "at_the_boundary": [{"form": "interstitial, 0.8 Å from the plane", "such_places_per_nm2": 4.27, "r²SCAN": {"nearest_site_of_the_clean_cell_A": 2.44, "guest_to_neighbours_A": {"Si": [2.48, 2.48, 2.49, 2.54, 2.56, 2.6, 2.74, 2.91, 2.97]}, "guest_Voronoi_volume_A3": 16.9, "largest_move_of_the_host_A": 0.07, "guest_Bader_charge_e": 0.08, "levels": [{"eV": 0.84, "filling": 0.5, "share_on_the_guest": 0.1, "share_within_3.2_A": 0.31}], "segregation_energy_eV": -0.37}, "HSE06": {"levels": [{"eV": 1.18, "filling": 0.5, "share_on_the_guest": 0.1, "share_within_3.2_A": 0.31}]}}, {"form": "interstitial, 2.3 Å from the plane", "such_places_per_nm2": 4.27, "r²SCAN": {"nearest_site_of_the_clean_cell_A": 2.44, "guest_to_neighbours_A": {"Si": [2.48, 2.49, 2.5, 2.51, 2.57, 2.63, 2.98, 3.02, 3.08]}, "guest_Voronoi_volume_A3": 17.3, "largest_move_of_the_host_A": 0.06, "guest_Bader_charge_e": 0.08, "cell_moment_muB": 0.33, "levels": [{"eV": 0.79, "filling": 0.7, "share_on_the_guest": 0.12, "share_within_3.2_A": 0.37}, {"eV": 0.84, "filling": 0.3, "share_on_the_guest": 0.11, "share_within_3.2_A": 0.35}], "segregation_energy_eV": -0.29}}, {"form": "interstitial, 0.4 Å from the plane", "such_places_per_nm2": 4.27, "r²SCAN": {"nearest_site_of_the_clean_cell_A": 2.35, "guest_to_neighbours_A": {"Si": [2.38, 2.43, 2.5, 2.55, 2.63, 2.68, 2.72, 2.87]}, "guest_Voronoi_volume_A3": 17.2, "largest_move_of_the_host_A": 0.07, "guest_Bader_charge_e": 0.06, "levels": [{"eV": 0.76, "filling": 0.5, "share_on_the_guest": 0.12, "share_within_3.2_A": 0.35}], "segregation_energy_eV": -0.27}}, {"form": "interstitial, 1.5 Å from the plane", "such_places_per_nm2": 4.27, "r²SCAN": {"nearest_site_of_the_clean_cell_A": 2.4, "guest_to_neighbours_A": {"Si": [2.43, 2.45, 2.46, 2.49, 2.62, 2.64, 2.76, 3.03]}, "guest_Voronoi_volume_A3": 17.2, "largest_move_of_the_host_A": 0.08, "guest_Bader_charge_e": 0.05, "levels": [{"eV": 0.82, "filling": 0.5, "share_on_the_guest": 0.13, "share_within_3.2_A": 0.34}], "segregation_energy_eV": -0.23}}, {"form": "interstitial, 2.6 Å from the plane", "such_places_per_nm2": 4.27, "r²SCAN": {"nearest_site_of_the_clean_cell_A": 2.28, "guest_to_neighbours_A": {"Si": [2.38, 2.38, 2.42, 2.49, 2.57, 2.64, 2.69, 2.72, 2.88, 2.93]}, "guest_Voronoi_volume_A3": 15.1, "largest_move_of_the_host_A": 0.11, "guest_Bader_charge_e": 0.06, "levels": [{"eV": 0.91, "filling": 0.5, "share_on_the_guest": 0.07, "share_within_3.2_A": 0.26}], "segregation_energy_eV": -0.04}}, {"form": "interstitial, 4.5 Å from the plane", "such_places_per_nm2": 4.27, "r²SCAN": {"nearest_site_of_the_clean_cell_A": 2.29, "guest_to_neighbours_A": {"Si": [2.38, 2.39, 2.43, 2.51, 2.54, 2.61, 2.63, 2.86, 2.87]}, "guest_Voronoi_volume_A3": 15.1, "largest_move_of_the_host_A": 0.09, "guest_Bader_charge_e": 0.06, "levels": [{"eV": 0.89, "filling": 0.5, "share_on_the_guest": 0.1, "share_within_3.2_A": 0.32}], "segregation_energy_eV": 0.02}}], "lowest_form": {"segregation_energy_eV": {"r²SCAN": -0.37, "HSE06": -0.4, "DD-PBE0": -0.39, "PBEsol": -0.32}, "agreement": "The methods agree on the sign. In r²SCAN, HSE06, DD-PBE0 and PBEsol the boundary binds the guest. They span 0.08 eV, or 20% of the largest."}, "structure": {"about": "The lowest form at the boundary, relaxed in r²SCAN, in Å, from the guest outwards. The boundary is normal to z.", "cell": [[5.444, 8.608, 0.0], [-5.444, 8.608, 0.0], [0.0, 0.0, 31.271]], "atoms": "Cu 0.00 0.00 0.00; Si 1.57 1.86 -0.50; Si -0.26 2.24 1.04; Si 1.17 -2.03 0.86; Si -1.56 0.48 1.94; Si -1.66 -0.86 -1.74; Si 2.59 -0.21 0.14; Si 0.13 -2.44 -1.23; Si -2.90 -0.21 0.16; Si -0.20 -1.27 2.68; Si 0.51 2.35 -2.56; Si -0.78 0.56 -3.42; Si 1.91 -2.03 -2.74; Si -2.09 3.38 0.05; Si 3.75 -0.90 -1.77; Si 1.09 3.16 2.73; Si -3.90 1.83 -0.47; Si 3.93 0.49 1.91; Si 1.14 -0.35 4.38; Si 2.48 1.40 3.54; Si 0.57 -1.10 -4.42; Si -0.91 4.12 -1.83; Si -1.62 -2.97 3.49; Si -2.99 1.41 3.58; Si 2.48 -3.81 1.75; Si -3.56 -2.03 -2.73; Si -0.90 -4.49 -1.83; Si -3.00 -3.78 1.72; Si -2.05 -5.20 0.07; Si 1.86 3.09 -4.36; Si -2.27 -3.78 -3.57; Si -2.19 1.37 -5.18; Si 4.66 0.55 -3.41; Si -1.61 2.23 5.29; Si -0.26 3.96 4.45; Si -0.83 -2.86 -5.21; Si -0.24 0.50 6.10; Si 2.50 -2.07 5.24; Si -4.32 -0.36 4.39; Si 1.08 -5.44 2.75; Si 3.26 1.38 -5.16; Si 0.10 6.16 -1.23; Si -2.95 -2.07 5.24; Si -2.27 4.81 -3.59; Si -0.28 -4.63 4.46; Si 1.93 -0.30 -6.14; Si -0.23 -6.38 1.05; Si 1.13 6.61 0.86; Si 0.52 -6.27 -2.54; Si -1.60 5.64 3.50; Si 3.82 2.23 5.28; Si -3.53 -0.31 -6.14; Si -1.59 -1.20 6.99; Si 0.51 3.99 -6.06; Si 1.11 -3.76 6.14; Si 1.85 -5.55 -4.36; Si -0.85 2.26 -6.92; Si -2.18 -2.05 -6.96; Si 0.51 -4.63 -6.06; Si -0.83 5.74 -5.22; Si -0.20 7.34 2.67; Si 0.53 0.57 -7.82; Si 1.11 4.84 6.14; Si 3.26 -2.05 -6.96; Si 1.11 1.35 7.83; Si 2.46 3.10 6.99; Si 3.84 -1.20 6.99; Si -2.99 3.10 6.99; Si -0.24 -2.91 7.87; Si 0.56 7.50 -4.42; Si -0.81 -1.18 -8.66; Si 1.88 -3.78 -7.78; Si -4.33 1.36 7.83; Si 2.49 -0.34 8.73; Si -2.95 -0.34 8.73; Si -4.91 0.57 -7.82; Si 1.88 4.83 -7.78; Si -0.85 -6.35 -6.92; Si -2.21 3.13 -8.66; Si -1.62 3.97 8.69; Si -0.24 5.70 7.87; Si 3.24 3.12 -8.66; Si -0.28 2.23 9.51; Si 1.88 1.42 -9.55; Si 1.14 -2.06 9.59; Si 4.63 -1.18 -8.66; Si 0.53 -2.93 -9.51; Si -1.62 -4.64 8.69; Si -0.24 -8.11 6.10; Si -3.56 1.42 -9.54; Si -2.18 -0.31 -10.36; Si -1.62 0.56 10.48; Si 3.26 -0.31 -10.36; Si 0.53 5.68 -9.51; Si 3.83 0.56 10.48; Si -0.85 3.99 -10.40; Si -0.21 -1.13 11.29; Si 2.48 -3.81 10.44; Si -0.85 -4.62 -10.40; Si -0.28 -6.38 9.51; Si -2.97 -3.81 10.43; Si 0.50 2.27 -11.26; Si 1.92 -2.06 -11.19; Si 1.14 6.55 9.58; Si 1.08 3.03 11.23; Si -3.52 -2.05 -11.19; Si -0.83 0.51 -12.11; Si -1.53 -2.88 12.06; Si 2.44 1.38 12.24; Si 1.08 -5.57 11.23; Si -3.01 1.38 12.24; Si -2.19 -3.73 -12.16; Si 0.51 -6.34 -11.26; Si 4.61 0.51 -12.11; Si 0.56 -1.26 -12.90; Si 1.13 -0.41 13.10; Si -2.19 4.88 -12.16; Si -1.53 5.73 12.06; Si 1.85 3.18 -12.97; Si -0.25 3.98 12.91; Si -0.20 7.47 11.29; Si -0.25 -4.63 12.91; Si -4.31 -0.41 13.10; Si -2.28 1.43 -13.73; Si 3.17 1.44 -13.73; Si 1.85 -5.42 -12.97; Si 2.56 -2.18 13.81; Si -0.80 -2.91 -13.92; Si -2.89 -2.18 13.81; Si -2.09 2.83 13.89; Si 3.35 2.83 13.89; Si 1.89 -0.32 -14.59; Si 0.56 7.35 -12.91; Si -3.55 -0.32 -14.59; Si -0.80 5.69 -13.92; Si 1.55 -4.22 14.41; Si 1.55 4.38 14.41; Si 0.09 0.08 15.18; Si 0.51 3.90 -14.78; Si 0.51 -4.70 -14.78; Si -0.92 2.13 -15.49; Si -1.71 -1.47 -15.57; Si 3.73 -1.47 -15.57; Si -5.35 0.08 15.18; Si -0.92 -6.48 -15.49"}, "notes_on_the_results": {"doubts": ["In DD-PBE0, in the perfect crystal and at the boundary, the program questioned a state or an energy (uneven_filling)."]}, "run_times": ["relaxations with the learned potential PET-MAD, which propose the guest's sites, 2 runs (144 to 216 atoms): 232 to 288 s each on 16 vCPUs (AMD EPYC).", "r²SCAN relaxation, 6 runs (144 to 216 atoms): 87 to 1,301 s each on 8 vCPUs (AMD EPYC).", "r²SCAN relaxation, in which at least one calculation stopped for want of memory, 24 runs: 134 to 1,405 s each on 8 vCPUs (AMD EPYC).", "r²SCAN relaxation, 12 runs (145 to 217 atoms): 358 to 998 s each on 16 vCPUs (AMD EPYC).", "r²SCAN relaxation, 9 runs (145 to 217 atoms): 18 to 45 s each on one H200.", "r²SCAN relaxation, 3 runs (145 to 217 atoms): 21 to 46 s each on one H100.", "r²SCAN single point, with a search for lower electronic states, in the DFT code, 5 runs (145 to 217 atoms): 15 to 20 s each on one H200.", "r²SCAN band edges of the perfect crystal (2 atoms): 3 s on 16 vCPUs (AMD EPYC).", "HSE06 stresses of the perfect crystal, for its lattice, in the DFT code (2 atoms): 7 s on 16 vCPUs (AMD EPYC).", "HSE06 single point, with a search for lower electronic states, in the DFT code, 2 runs (145 to 217 atoms): 32 to 153 s each on one H200.", "HSE06 single point, with a search for lower electronic states, in the DFT code, 2 runs (144 to 216 atoms): 27 to 40 s each on one H100.", "HSE06 band edges of the perfect crystal (2 atoms): 5 s on 16 vCPUs (AMD EPYC).", "r²SCAN electronic permittivity of the perfect crystal (2 atoms): 3 s on 16 vCPUs (AMD EPYC).", "DD-PBE0 stresses of the perfect crystal, for its lattice, in the DFT code (2 atoms): 12 s on 16 vCPUs (AMD EPYC).", "DD-PBE0 single point, with a search for lower electronic states, in the DFT code, 4 runs (144 to 217 atoms): 23 to 33 s each on one H200.", "DD-PBE0 band edges of the perfect crystal (2 atoms): 5 s on 16 vCPUs (AMD EPYC).", "PBEsol stresses of the perfect crystal, for its lattice, in the DFT code (2 atoms): 3 s on 16 vCPUs (AMD EPYC).", "PBEsol single point, with a search for lower electronic states, in the DFT code, 2 runs (216 to 217 atoms): 14 to 17 s each on one H200.", "PBEsol band edges of the perfect crystal (2 atoms): 4 s on 16 vCPUs (AMD EPYC).", "r²SCAN single point, with a search for lower electronic states, in the DFT code, 4 runs (144 to 145 atoms): 222 to 528 s each on 8 vCPUs (AMD EPYC).", "r²SCAN single point, with a search for lower electronic states, in the DFT code, in which at least one calculation stopped for want of memory, 3 runs: 253 to 274 s each on 8 vCPUs (AMD EPYC).", "PBEsol single point, with a search for lower electronic states, in the DFT code, 2 runs (144 to 145 atoms): 140 to 205 s each on 8 vCPUs (AMD EPYC)."]}